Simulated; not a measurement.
{"formula": "Ba2Au4Ge3Si", "space_group": "P-4m2", "property": "Mössbauer parameters", "of": {"nucleus": "197Au"}, "method": {"name": "r²SCAN", "program": "dft", "known_error": "Those of linear gold(I) were 11 to 38% too small, and those of square-planar gold(III) up to 1.9 mm/s off, most of all where the measured one is near zero."}, "notes": ["Spin–orbit coupling is left out, which can move the gradients at and beside Au. In our tests it moved some heavy elements' by next to nothing, and Bi's in Bi₂Se₃ by over half.", "The line was fitted to shifts from −1.47 to +2.45 mm/s, so one outside that range may be further off."], "caution": "Some of these results are doubtful; see the notes after them.", "structure": {"cell": {"a": 4.605, "c": 10.57}, "sites": [["Ba", "2g", 0, 0.5, 0.2511], ["Au", "1a", 0, 0, 0], ["Au", "1b", 0.5, 0.5, 0], ["Au", "2g", 0, 0.5, 0.6161], ["Ge", "1c", 0.5, 0.5, 0.5], ["Ge", "2g", 0, 0.5, 0.871], ["Si", "1d", 0, 0, 0.5]], "relaxed_in": "r²SCAN", "starting_structure": "a calculated one from the Alexandria database"}, "values": {"sites": {"Au1": {"isomer_shift_mm_per_s": null, "quadrupole_splitting_mm_per_s": -0.3, "Vzz_1e21_V_per_m2": -2.8, "asymmetry": 0, "Vzz_axis": "along c"}, "Au2": {"isomer_shift_mm_per_s": null, "quadrupole_splitting_mm_per_s": -0.31, "Vzz_1e21_V_per_m2": -2.95, "asymmetry": 0, "Vzz_axis": "along c"}, "Au3": {"isomer_shift_mm_per_s": null, "quadrupole_splitting_mm_per_s": -0.49, "Vzz_1e21_V_per_m2": -4.47, "asymmetry": 0.49, "Vzz_axis": "at right angles to c"}}}, "ground_state": {"method": "r²SCAN", "program": "dft", "energy_above_hull_meV_per_atom": 43, "magnetic_order": "none"}, "notes_on_the_results": {"notes": ["The parameters are for atoms at rest. Velocities are for the γ ray of 77.3 keV. The splitting has the sign of eQVzz, for the ground level's tabulated quadrupole moment Q of +547 mb (Stone, IAEA, INDC(NDS)-0833, 2021). A site's number counts its element's sites in the structure's order.", "At Au1 the isomer shift comes out as +2.58 mm/s.", "At Au1, a coarser mesh of k-points changes the quadrupole splitting by 0.02 mm/s.", "At Au2 the isomer shift comes out as +2.58 mm/s.", "At Au2, a coarser mesh of k-points changes the quadrupole splitting by 0.04 mm/s.", "At Au3 the isomer shift comes out as +3.86 mm/s.", "At Au3, a coarser mesh of k-points changes the quadrupole splitting by 0.04 mm/s.", "By Löwdin's projections in the DFT code, Au1's d orbitals hold 9.61 electrons, and dxy + dx²−y² − (dxz + dyz)/2 − dz² is +0.01, with z along the axis of Vzz; Au2's d orbitals hold 9.61 electrons, and dxy + dx²−y² − (dxz + dyz)/2 − dz² is +0.01, with z along the axis of Vzz; Au3's d orbitals hold 9.52 electrons, and dxy + dx²−y² − (dxz + dyz)/2 − dz² is +0.02, with z along the axis of Vzz. These counts move charge from anions to cations, so they compare only between sites with like neighbours, and to about 0.03 electron. A positive imbalance makes Vzz more positive, but uneven p orbitals, which aren't counted, often outweigh it.", "The isomer shift is against a source in Pt, from the density at the nucleus by a straight line that is fitted to the measured shifts of 12 sites. It misses those by nearly a fifth of their range, so the shift isn't given as a value."]}, "run_times": {"this_property": ["r²SCAN single point with electric field gradients (10 atoms, 1,800 k-points): 1.8 min on 4 vCPUs (Intel Xeon).", "r²SCAN single point with electric field gradients on a coarser k-mesh as a check (10 atoms, 784 k-points): 90 s on 4 vCPUs (Intel Xeon).", "r²SCAN single point (10 atoms, 384 k-points): 52 s on 4 vCPUs (Intel Xeon).", "Together these used 17 vCPU-minutes."]}}